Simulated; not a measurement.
{"formula": "Cs2KNaTe2", "space_group": "Ibam", "property": "relaxed structure and formation energy", "method": {"name": "r²SCAN+rVV10", "program": "dft"}, "notes": ["A learned potential took the relaxation's first steps, and DFT finished it. No distortion of lower symmetry was looked for, except any that an order of spins or orbitals brings, so the crystal may be unstable against one.", "The values with spin–orbit coupling rest on a further run, with no atom moved. All the others leave it out.", "The hull is built from a list of measured and predicted phases of these elements, in the same method. Most of those were relaxed by a learned potential and then loosely by DFT, which in a few left the potential's cell as it was.", "The formation energy is relative to bcc Cs, bcc K, bcc Na and trigonal Te.", "Our list of phases has no other structure of this formula, so none was compared.", "The gap in r²SCAN+rVV10 is typically 20 to 30% too narrow, by our tests.", "With spin–orbit coupling a gap in r²SCAN+rVV10 is usually too narrow, so it needn't be nearer the real one than the gap without."], "values": {"formation_energy_eV_per_atom": -1.235, "energy_above_hull_meV_per_atom": 21, "cohesive_energy_eV_per_atom": 2.67, "band_gap_eV": 2.56, "gap_is_direct": false, "least_direct_gap_eV": 2.65, "density_g_per_cm3": 3.76, "volume_Å3_per_atom": 42.87, "magnetic_order": "none", "formation_energy_with_spin_orbit_eV_per_atom": -1.23, "band_gap_with_spin_orbit_eV": 2.34, "least_direct_gap_with_spin_orbit_eV": 2.44, "dimensions_of_bonding": 3, "is_polar": false, "nearest_neighbours_Å": {"Na–Te": 3.19, "K–Te": 3.4, "Cs–Te": 3.81}, "neighbours": {"Cs": "5 Te at 3.81 to 4.20 Å, 2 K at 4.07 Å and 2 Na at 4.08 Å [1 more Te at 4.90 Å]", "K": "4 Te at 3.40 Å [KTe₄ tetrahedron, angles 103 to 114°]", "Na": "4 Te at 3.19 Å [NaTe₄ tetrahedron, angles 107 to 113°]", "Te": "2 Na at 3.19 Å, 2 K at 3.40 Å and 5 Cs at 3.81 to 4.20 Å"}, "shortest_distances_of_other_pairs_Å": {"K–K": 3.82, "Na–Na": 3.82, "K–Na": 3.87}, "lowest_mixture_of_other_formulas": [{"formula": "CsKTe", "space_group": "Pnma", "share_of_atoms": 0.5, "formation_energy_eV_per_atom": -1.27, "structure_is_from": "OQMD"}, {"formula": "CsNaTe", "space_group": "P4/nmm", "share_of_atoms": 0.5, "formation_energy_eV_per_atom": -1.241, "structure_is_from": "the Materials Project"}], "energy_above_that_mixture_meV_per_atom": 21}, "structure": {"cell": {"a": 7.736, "b": 17.406, "c": 7.64}, "sites": [["Cs", "8j", 0.2515, 0.3259, 0], ["K", "4a", 0, 0, 0.25], ["Na", "4b", 0.5, 0, 0.25], ["Te", "8j", 0.2267, 0.607, 0]], "relaxed_in": "r²SCAN+rVV10", "before_relaxation": {"source": "a calculated one from the Alexandria database", "space_group": "Ibam", "cell": {"a": 7.88, "b": 17.772, "c": 7.725}, "sites": [["Cs", "8j", 0.243, 0.325, 0], ["K", "4a", 0, 0, 0.25], ["Na", "4b", 0.5, 0, 0.25], ["Te", "8j", 0.227, 0.607, 0]]}}, "notes_on_the_results": {"notes": ["Through its 4 Te, Na shares edges with 2 Na. That count leaves out Cs and K.", "No moments survive from a start with parallel spins.", "The band gap is indirect, from the zone-boundary point k = (0, 1, 0) to Γ. The least direct gap lies at Γ. Here k is in the reciprocal axes of the conventional cell."], "on_the_method": {"known_error": "On compounds with a large volume per atom in our tests, it missed measured formation enthalpies by 0.06 eV per atom and volumes by 1.7% on average. Its competing phases and elements may have used any of our builds. Put on one zero, their energies agreed within 0.13 meV per atom in nine of ten, but about one magnetic run in fifty ended in another state."}}, "run_times": {"relaxation_and_ground_state": ["The learned potential PET-MAD, first guess at the structure, which DFT may not use (12 atoms): 12 s on 4 vCPUs (Intel Xeon).", "r²SCAN+rVV10 single point, 2 runs (12 atoms): 10 s (16 k-points) and 24 s (3×3×3 k-mesh, spin-polarised) on 4 vCPUs (Intel Xeon).", "r²SCAN+rVV10 relaxation, 2 runs (12 atoms): 8 s (3×3×3 k-mesh, 5 steps) and 8 s (75 k-points, 2 steps) on 16 vCPUs (Intel Xeon).", "r²SCAN+rVV10 single point with band energies (12 atoms, 3×3×3 k-mesh, bands at 46 k-points): 9 s on 16 vCPUs (Intel Xeon).", "r²SCAN+rVV10 single point with band energies (12 atoms, 3×3×3 k-mesh, bands at 14 k-points): 22 s on 4 vCPUs (Intel Xeon).", "r²SCAN+rVV10+SOC single point with band energies, 2 runs (12 atoms, 16 k-points): 13 s (with a search for the band edges over many further k-points) and 15 s (bands at 10 k-points) on 16 vCPUs.", "Together these used 19 vCPU-minutes."]}}